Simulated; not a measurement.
{"formula": "Sr3CaIr2O9", "space_group": "P2_1/c", "property": "electric field gradients and quadrupole couplings", "method": {"name": "r²SCAN", "program": "dft", "known_error": "These runs use the DFT code's usual PAW data, as the ground state did."}, "notes": ["The gradients are for atoms at rest. Vzz is the tensor's principal value of largest size. A coupling is the size of eQVzz/h, for the isotope's tabulated quadrupole moment Q (Stone, IAEA, INDC(NDS)-0833, 2021). A site's number counts its element's sites in the structure's order.", "Spin–orbit coupling is left out, which can move the gradients at and beside Ir. In our tests it moved some heavy elements' by next to nothing, and Bi's in Bi₂Se₃ by over half.", "The gradients are those of the magnetic state, whose order, uneven filling of the orbitals or slight distortion can give a site a gradient or an asymmetry that the structure's symmetry forbids. Where it makes a site's atoms differ, the largest is given. An NQR line leaves out the hyperfine field of that order, which would split it.", "The gradient at Ir depends on how its open d shell is filled, which spin–orbit coupling, left out here, can change. In our tests on four salts of Fe with nearly degenerate d orbitals, the splittings were mostly 1.6 to 3 times too large.", "The remaining notes are on the crystal's structure and ground state.", "Without a U, r²SCAN can turn an insulating oxide or halide with moments into a metal.", "The magnetic orders were compared without spin–orbit coupling, which is strong on Ir, and can change which is lowest.", "r²SCAN can give a metal moments that are too large, or that the real one lacks, and can choose the wrong order."], "caution": "Some of these results are doubtful; see the notes after them.", "structure": {"cell": {"a": 13.998, "b": 5.72, "c": 9.877, "beta": 89.95}, "sites": [["Sr", "4e", 0.0789, 0.034, 0.6686], ["Sr", "4e", 0.2521, 0.5342, 0.496], ["Sr", "4e", 0.4168, 0.0318, 0.3339], ["Ca", "2a", 0, 0, 0], ["Ca", "2b", 0.5, 0, 0], ["Ir", "4e", 0.1717, 0.5013, 0.8315], ["Ir", "4e", 0.3276, 0.0024, 0.665], ["O", "4e", 0.0712, 0.1971, 0.3986], ["O", "4e", 0.0947, 0.7308, 0.3744], ["O", "4e", 0.1147, 0.0125, 0.1559], ["O", "4e", 0.2255, 0.512, 0.0221], ["O", "4e", 0.2497, 0.2158, 0.7852], ["O", "4e", 0.2749, 0.7148, 0.7605], ["O", "4e", 0.3832, 0.2321, 0.0774], ["O", "4e", 0.4056, 0.6983, 0.0548], ["O", "4e", 0.4272, 0.0117, 0.799]], "relaxed_in": "r²SCAN", "starting_structure": "a measured one from the Crystallography Open Database"}, "values": {"sites": {"Sr1": {"Vzz_1e21_V_per_m2": -3.78, "asymmetry": 0.91, "isotope": "87Sr", "quadrupole_coupling_size_MHz": 27.9, "highest_NQR_line_MHz": 4.32}, "Sr2": {"Vzz_1e21_V_per_m2": -3.67, "asymmetry": 0.92, "isotope": "87Sr", "quadrupole_coupling_size_MHz": 27.1, "highest_NQR_line_MHz": 4.19}, "Sr3": {"Vzz_1e21_V_per_m2": -4.6, "asymmetry": 0.53, "isotope": "87Sr", "quadrupole_coupling_size_MHz": 33.9, "highest_NQR_line_MHz": 5.52}, "Ca1": {"Vzz_1e21_V_per_m2": -1.01, "asymmetry": 0.66, "isotope": "43Ca", "quadrupole_coupling_size_MHz": 1.0, "highest_NQR_line_MHz": 0.204}, "Ca2": {"Vzz_1e21_V_per_m2": -1.05, "asymmetry": 0.3, "isotope": "43Ca", "quadrupole_coupling_size_MHz": 1.03, "highest_NQR_line_MHz": 0.219}, "Ir1": {"Vzz_1e21_V_per_m2": -3.03, "asymmetry": 0.14, "Vzz_axis": "at 51° to its shortest bond (to O)", "isotope": "191Ir", "quadrupole_coupling_size_MHz": 59.8, "highest_NQR_line_MHz": 30.0}, "Ir2": {"Vzz_1e21_V_per_m2": -3.01, "asymmetry": 0.57, "Vzz_axis": "at 61° to its shortest bond (to O)", "isotope": "191Ir", "quadrupole_coupling_size_MHz": 59.5, "highest_NQR_line_MHz": 31.3}, "O1": {"Vzz_1e21_V_per_m2": 9.31, "asymmetry": 0.13, "isotope": "17O", "quadrupole_coupling_size_MHz": 5.76, "highest_NQR_line_MHz": 1.72}, "O2": {"Vzz_1e21_V_per_m2": 9.46, "asymmetry": 0.14, "isotope": "17O", "quadrupole_coupling_size_MHz": 5.86, "highest_NQR_line_MHz": 1.75}, "O3": {"Vzz_1e21_V_per_m2": 9.65, "asymmetry": 0.13, "isotope": "17O", "quadrupole_coupling_size_MHz": 5.97, "highest_NQR_line_MHz": 1.79}, "O4": {"Vzz_1e21_V_per_m2": 10.1, "asymmetry": 0.04, "isotope": "17O", "quadrupole_coupling_size_MHz": 6.25, "highest_NQR_line_MHz": 1.88}, "O5": {"Vzz_1e21_V_per_m2": 10.1, "asymmetry": 0.05, "isotope": "17O", "quadrupole_coupling_size_MHz": 6.26, "highest_NQR_line_MHz": 1.88}, "O6": {"Vzz_1e21_V_per_m2": 10.1, "asymmetry": 0.01, "isotope": "17O", "quadrupole_coupling_size_MHz": 6.26, "highest_NQR_line_MHz": 1.88}, "O7": {"Vzz_1e21_V_per_m2": 9.65, "asymmetry": 0.18, "isotope": "17O", "quadrupole_coupling_size_MHz": 5.97, "highest_NQR_line_MHz": 1.78}, "O8": {"Vzz_1e21_V_per_m2": 9.49, "asymmetry": 0.1, "isotope": "17O", "quadrupole_coupling_size_MHz": 5.87, "highest_NQR_line_MHz": 1.76}, "O9": {"Vzz_1e21_V_per_m2": 9.23, "asymmetry": 0.1, "isotope": "17O", "quadrupole_coupling_size_MHz": 5.72, "highest_NQR_line_MHz": 1.71}}}, "ground_state": {"method": "r²SCAN", "program": "dft", "energy_above_hull_meV_per_atom": 6, "magnetic_order": "ferromagnetic", "kind_of_order_is_decided_in_this_method": false}, "notes_on_the_results": {"notes": ["At Ir1, a coarser mesh of k-points changes the gradient by 7%.", "At Ir2, a coarser mesh of k-points changes the gradient by 9%.", "By Löwdin's projections in the DFT code, Ir1's d orbitals hold 6.77 electrons, and dxy + dx²−y² − (dxz + dyz)/2 − dz² is −0.03, with z along the axis of Vzz; Ir2's d orbitals hold 6.78 electrons, and dxy + dx²−y² − (dxz + dyz)/2 − dz² is −0.03, with z along the axis of Vzz. These counts move charge from anions to cations, so they compare only between sites with like neighbours, and to about 0.03 electron. A positive imbalance makes Vzz more positive, but uneven p orbitals, which aren't counted, often outweigh it.", "The gradient at Ir1 and Ir2 is less sure than the known error says.", "At Sr1, Sr2, Sr3, Ca1, Ca2, O1, O2, O3, O4, O5, O6, O7, O8 and O9, a coarser mesh of k-points may change the gradient by up to a quarter, or by 0.04 × 10²¹ V/m² where it is small.", "Where the asymmetry is near 1, Vzz's sign and axis say little.", "The remaining notes are on the crystal's structure and ground state.", "The magnetic order is undecided, since the lowest states are too close to rank with confidence.", "By the formula's charges, its Ir has four 5d electrons, and in an octahedron spin–orbit coupling usually leaves such an ion with no moment (J = 0). So the real crystal may well have no moments on Ir, and no order of them. In our tests K₂OsBr₆ and Ba₂YIrO₆ kept their moments even with the coupling, though both are really non-magnetic (Warzanowski et al., doi:10.1103/PhysRevB.108.125120, 2023; and Hammerath et al., arXiv:1707.06027, 2017)."]}, "run_times": {"this_property": ["r²SCAN single point with electric field gradients (60 atoms, 144 k-points, spin-polarised): 5.2 min on 16 vCPUs (Intel Xeon).", "r²SCAN single point with electric field gradients on a coarser k-mesh as a check (60 atoms, 60 k-points, spin-polarised): 8.1 min on 16 vCPUs (Intel Xeon).", "r²SCAN single point (60 atoms, 120 k-points, spin-polarised): 6.7 min on 16 vCPUs (AMD EPYC).", "Together these used 5.4 vCPU-hours."]}}